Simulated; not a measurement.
{"formula": "CsUBr5", "space_group": "C2/c", "property": "magnetic ground state among collinear orders", "method": {"name": "r²SCAN+U (U = 1 eV on uranium)", "program": "dft", "known_error": "On oxides and halides of Ce and uranium we have tested it on only two measured magnets, which are too few to give its error."}, "notes": ["The moments are spins alone, and a site's is that within a sphere whose radius is about 0.4 of its atom's shortest bond.", "A label such as Br2 counts that element's sites, in the structure's order.", "The values with spin–orbit coupling rest on a further run, with no atom moved and the spins started along c. All the others leave it out. A small change in an actinide's spin doesn't show that the coupling matters little.", "The moments on uranium are the spins alone, without the orbital moment, which opposes the spin and is usually as large or larger. The real moments on uranium, and their order, may be quite different, or they may vanish.", "In our tests on UO₂, CeO₂ and CeF₃, the gap in r²SCAN+U was about 1 to 3 eV too narrow (against the measured gaps in Chen and Kaltsoyannis, J. Phys. Chem. C 126, 11426, 2022; Lukens et al., Chemical Science, 2023; and Itoh et al., Journal of Luminescence, 2009).", "With spin–orbit coupling a gap in r²SCAN+U is usually too narrow, so it needn't be nearer the real one than the gap without."], "caution": "Some of these results are doubtful; see the notes after them.", "values": {"magnetic_order": "antiferromagnetic", "kind_of_order_is_decided_in_this_method": false, "net_moment_μB_per_formula_unit": 0.0, "site_moments_μB": {"U": [1.96, -1.96], "Br2": [0.03, -0.03], "Br3": [0.04, -0.04]}, "with_spin_orbit": {"sizes_of_spin_moments_μB": {"U": 1.82}}, "without_it_on_the_same_k_points": {"sizes_of_spin_moments_μB": {"U": 1.96}}, "list_of_orders": [{"order": "spins opposed in all of the U–U pairs at 5.86 Å and all at 7.76 Å", "energy_meV_per_magnetic_atom": -0.8}, {"order": "the ground state's order (spins opposed in all of the U–U pairs at 5.86 Å and none at 7.76 Å)", "energy_meV_per_magnetic_atom": -0.6}, {"order": "spins opposed in half of the U–U pairs at 5.86 Å and all at 7.76 Å", "energy_meV_per_magnetic_atom": -0.5}, {"order": "spins opposed in half of the U–U pairs at 5.86 Å and none at 7.76 Å", "energy_meV_per_magnetic_atom": -0.5}, {"order": "parallel spins", "energy_meV_per_magnetic_atom": 0}]}, "structure": {"cell": {"a": 13.325, "b": 7.971, "c": 11.728, "beta": 114.38}, "sites": [["Cs", "4e", 0, 0.5012, 0.25], ["U", "4a", 0, 0, 0], ["Br", "4e", 0, 0.0264, 0.25], ["Br", "8f", 0.1301, 0.2821, 0.0528], ["Br", "8f", 0.1779, 0.2057, 0.603]], "relaxed_in": "r²SCAN+U (U = 1 eV on uranium)", "starting_structure": "a calculated one from the Alexandria database"}, "ground_state": {"method": "r²SCAN+U", "program": "dft", "energy_above_hull_meV_per_atom": 39}, "notes_on_the_results": {"notes": ["By their coarse meshes of k-points, the list's energies can be several meV off.", "The lowest orders that were compared lie within 1 meV per magnetic atom of each other, so in this method the crystal would order only below about 10 K, if at all, unless other pairs of spins couple more strongly.", "The crystal's relaxation moved far from the starting structure.", "The magnetic order is undecided, since the lowest states are too close to rank with confidence. One of them has a net moment of 2.0 μB per formula unit, and the values are for another. Spins are opposed in all of the U–U pairs at 5.86 Å and in none at 7.76 Å. The spins form alternating (001) layers, 5.3 Å apart. The pairs that Br bridges at over 140° are U–Br–U at 5.86 Å (172°), all opposed.", "This is the lowest state found from 12 collinear starts. The list's distances and energies, per U, are from rougher runs with fewer k-points, on the structure relaxed from parallel spins. With the full k-points, and relaxed only where that promised a gain, this state lies 0.5 meV per U below parallel spins. Relaxing this order promised next to no gain, so its structure is the one to which the parallel start relaxed. The order that is lowest in the list has no final run to set against this one, so the pattern of the opposed spins is in doubt. The gap depends on the order: in r²SCAN+U and on the same k-points, another state, with a net moment of 2.0 μB per formula unit, has a gap that is 0.10 eV narrower. In the rougher runs, an opposed order at −0.8 meV per U has a gap in r²SCAN+U that is 0.16 eV wider than parallel spins'. The list leaves out further states, from −0.2 up.", "The electrons with a U may settle in several states, and this is the lowest that a search found in this cell."]}}